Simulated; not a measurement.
{"material": "rutile TiO₂ with 1 Zn for Ti and 2 F for O in 16 formula units, in the lowest arrangement found, stress-free", "wanted": "its energy against competing phases", "series": ["rutile TiO₂ with 1 M for Ti and 2 F for O in 16 formula units, in the lowest arrangement found, stress-free: M changes", "rutile TiO₂ with 1 Zn for Ti in 16 formula units, made neutral, in the lowest arrangement found, stress-free: what makes it neutral changes", "rutile TiO₂ with n times 1 Zn for Ti and 2 F for O, in the lowest arrangement found, stress-free: the share changes"], "method": "Plane-wave PAW DFT in VASP 6.6.1 (a patched build, r10), at 0 K and without spin, in a neutral periodic cell, Ti₁₅ZnO₃₀F₂. It has a cutoff of 600 eV, mostly the GW potentials, a correction for Pulay stress, and 8 k-points, moved a quarter of a step off Γ. The learned potential PET-MAD relaxed all 88 distinct arrangements of the added and missing atoms. It then searched for distortions from 222 shaken starts, and PBEsol relaxed its lowest 7 minima and went on from the lowest. The arrangements had two searches, of which the second and longer favoured symmetric ones, and replaced the first only if PBEsol put it 3 meV per formula unit lower. Each functional relaxed the atoms and the lattice itself, and went on downhill wherever a vibration at Γ was unstable, alone or with a strain, whose stiffness was taken from the learned potential. So only distortions with this cell's period were tried. Each other phase has its own search and relaxations, in a cell and on a k-mesh of its own. The α-PbO₂-type cell had no test of its vibrations in DFT. HSE06's energies are for the r²SCAN+rVV10 structures, as PBEsol's on a fine k-mesh plus the hybrid's change from it on a coarse one.", "definitions": "A formula unit is that of the undoped host, TiO₂, with its share of any added or missing atoms. Energies have no zero-point or thermal part, and no surfaces. A cell's framework is the bonds of the cations on Ti's sites, up to 1.3 times each one's mean length. The cell counts as its phase while it keeps most of the ideal framework's bonds, gains few others, and keeps roughly its shape, so it may be tilted, distorted, or rebuilt around a dopant. Coordinations are Hoppe's effective ones.", "known_errors": ["Against measurements, where the first method is judged by marks that were set beforehand.", "The enthalpy from undoped rutile to anatase, brookite and α-PbO₂-type TiO₂, in r²SCAN+rVV10, PBEsol, the LDA and HSE06: 3 changes are off by 169%, 287%, 240% and 305% of their mean size (mark 50%); the sign is right in 0, 0, 0 and 0 of 3 (mark 100%). That misses.", "Every method here puts undoped anatase, brookite and α-PbO₂-type TiO₂ below rutile, though all three are measured to lie above it.", "In four cases, finer k-meshes moved these energies by up to 1.5 meV per formula unit (6% of that difference), and HSE06's by up to 4 meV (1% of that one).", "A doped cell is one arrangement, and not an average over them. So the arrangement, and the cell's shape, can decide the sign of a change, and of a trend with the share.", "The learned potential slightly favours polar forms. Of the first 135 cells that were searched again from another seed, two ended lower, by 1 and 4 meV per formula unit. "], "the anatase phase's energy over the rutile one's, in meV per formula unit": {"r²SCAN+rVV10": 26.3, "PBEsol": -33.7, "LDA": -4.6, "HSE06": -62.0, "methods_agree_on_the_sign": "no"}, "the α-PbO₂-type phase's energy over the rutile one's, in meV per formula unit": {"r²SCAN+rVV10": -10.8, "PBEsol": -8.5, "LDA": -14.0, "HSE06": 5.0, "methods_agree_on_the_sign": "no"}, "changes": {"from": "rutile TiO₂, stress-free", "the anatase phase's energy over the rutile one's, in meV per formula unit": {"r²SCAN+rVV10": 30.6, "PBEsol": 29.1, "LDA": 30.0, "HSE06": 29.3, "methods_agree_on_the_sign": "yes"}, "the α-PbO₂-type phase's energy over the rutile one's, in meV per formula unit": {"r²SCAN+rVV10": 15.8, "PBEsol": 13.9, "LDA": 14.5, "HSE06": 11.2, "methods_agree_on_the_sign": "yes"}}, "each_phase_in_r²SCAN+rVV10": {"rutile": {"space_group": "C2/m", "a_b_c_A": [4.598, 4.598, 2.957], "volume_per_formula_unit_A3": 31.25, "mean_bond_A_and_coordination": {"Ti": [1.949, 5.9], "Zn": [2.032, 5.9]}, "framework's_bonds": {"ideal": 96, "lost": 0, "new": 0}, "largest_shift_from_an_ideal_site_A": 0.17, "HSE06_gap_eV": 3.54}, "anatase": {"space_group": "P-4m2", "a_b_c_A": [3.788, 3.788, 9.533], "volume_per_formula_unit_A3": 34.2, "mean_bond_A_and_coordination": {"Ti": [1.941, 5.9], "Zn": [2.039, 5.5]}, "framework's_bonds": {"ideal": 96, "lost": 0, "new": 0}, "largest_shift_from_an_ideal_site_A": 0.25, "HSE06_gap_eV": 3.64}, "α-PbO₂-type": {"space_group": "C2", "a_b_c_A": [4.543, 5.515, 4.907], "volume_per_formula_unit_A3": 30.74, "mean_bond_A_and_coordination": {"Ti": [1.937, 5.5], "Zn": [2.03, 5.5]}, "framework's_bonds": {"ideal": 96, "lost": 0, "new": 0}, "largest_shift_from_an_ideal_site_A": 0.21, "HSE06_gap_eV": 4.27}}, "run_times": ["a search with the learned potential PET-MAD, 3 runs (48 atoms): 390 to 584 s each on 16 vCPUs (AMD EPYC).", "a search with the learned potential PET-MAD, 3 runs (48 atoms): 292 to 404 s each on 32 vCPUs (AMD EPYC, Intel Xeon).", "PBEsol relaxation in VASP, 28 runs (48 atoms): 133 to 1,278 s each on 32 vCPUs (AMD EPYC, Intel Xeon).", "PBEsol forces on displaced atoms in VASP, 16 runs (48 atoms): 1,201 to 2,490 s each on 32 vCPUs (AMD EPYC, Intel Xeon).", "r²SCAN+rVV10 relaxation in VASP, 4 runs (48 atoms): 766 to 3,155 s each on 32 vCPUs (AMD EPYC, Intel Xeon).", "PBEsol permittivity and Born charges by perturbation theory in VASP, 3 runs (48 atoms): 2,458 to 3,486 s each on 32 vCPUs (AMD EPYC, Intel Xeon).", "r²SCAN+rVV10 forces on displaced atoms in VASP, 10 runs (48 atoms): 659 to 1,984 s each on 32 vCPUs (AMD EPYC, Intel Xeon).", "r²SCAN+rVV10 forces on a crystal that slides across the grid in VASP, 2 runs (48 atoms): 1,374 to 2,451 s each on 16 vCPUs (AMD EPYC).", "r²SCAN+rVV10 relaxation under constant forces in VASP, 3 runs (48 atoms): 2,384 to 3,061 s each on 32 vCPUs (Intel Xeon).", "r²SCAN+rVV10 levels on a fine mesh in VASP (48 atoms): 1,434 s on 32 vCPUs (AMD EPYC).", "PBEsol relaxation under constant forces in VASP, 4 runs (48 atoms): 401 to 1,320 s each on 32 vCPUs (AMD EPYC).", "PBEsol levels on a fine mesh in VASP, 4 runs (48 atoms): 570 to 1,051 s each on 32 vCPUs (AMD EPYC, Intel Xeon).", "LDA relaxation in VASP, 3 runs (48 atoms): 187 to 1,529 s each on 32 vCPUs (AMD EPYC, Intel Xeon).", "LDA forces on displaced atoms in VASP, 4 runs (48 atoms): 784 to 1,724 s each on 32 vCPUs (AMD EPYC, Intel Xeon).", "LDA permittivity and Born charges by perturbation theory in VASP (48 atoms): 2,654 s on 32 vCPUs (AMD EPYC).", "LDA relaxation under constant forces in VASP (48 atoms): 816 s on 32 vCPUs (Intel Xeon).", "LDA levels on a fine mesh in VASP (48 atoms): 718 s on 32 vCPUs (AMD EPYC).", "HSE06 single point in VASP, 3 runs (48 atoms): 1,232 to 2,136 s each on 32 vCPUs (AMD EPYC, Intel Xeon).", "dielectric-dependent hybrid single point in VASP (48 atoms): 1,419 s on 32 vCPUs (Intel Xeon)."]}